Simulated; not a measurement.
{"material": "amorphous SiO₂/largely crystalline HfO₂ with an oxide layer of 50% Sr and 50% Ti", "family": "dipole layers between amorphous silica and largely crystalline hafnia", "design": {"dopant": "Sr", "codopant": "Ti", "share": 50}, "added_cations_1e14_per_cm2": {"Sr": 3.63, "Ti": 3.63}, "method": "Learned potentials made this structure. NEP89 quenched the two films, and PET-MAD relaxed them, and then, with every mass set to 25 u, melted the middle of the stack at 5000 K, held it at 3200 K for 4.5 ps, cooled it to 1400 K in 9 ps and then to 100 K, and relaxed it. r²SCAN at 500 eV (PAW, Γ point, dipole correction) then relaxed it for up to 12 steps, towards 0.12 eV/Å. Atoms tagged 0 stayed where the potentials put them, and those tagged 2 moved as one body. The undoped stacks' and crystalline oxides' values were calculated beforehand in the DFT code, with the same PAW files. A threshold shift is the vacuum step of a blank, which is the same stack with a layer of HfO₂, less this stack's.", "check_against_measurements": "This method missed its check: for six elements, differences between mean shifts were 0.32 V off, where 0.25 was allowed and predicting no change gives 0.44. That supports a large change's direction, and not its size. The other quantities are unchecked. Measured with Sr alone, in other stacks: the most negative of five caps of unknown dose (Kirsch et al., Applied Physics Letters, 2008), whose shifts were 0.25 to 0.6 V in size (Sivasubramani et al., VLSI Symposium 2007). Measured with Ti alone, in other stacks: about +0.25 V for 1 nm of its oxide (Maeng et al., Applied Physics Letters 96, 082905, 2010).", "limits": "There is no silicon channel, gate metal or fixed charge, and the layer was put at the interface by hand. The potentials have no explicit long-range electrostatics. PET-MAD's energies favour large dipoles more than r²SCAN's do, so it probably exaggerates differences between layers. The slab's free faces can set its gap. The melt's height is fixed by an assumed volume for each oxide, which the added thickness mostly repeats.", "note": "This is one small glass. Its step scatters from glass to glass by 0.6 to 1.2 V, depending on the layer, so only the mean of many is a prediction. A state's shares are as the DFT code divides it among the atoms, and another division would give other shares.", "zero_of_the_shifts": "The blank only adds HfO₂ to HfO₂, which should shift nothing, yet its vacuum step lies 0.26 ± 0.05 V from that of the stack with no layer, for an unknown cause. So the zero of these shifts is unsure by about that much, and those from the blank were mostly more negative than the measured ones.", "threshold_shift_of_all_cells_V": {"mean": -0.597, "standard_error": 0.075, "cells": 128, "mean_from_the_stack_with_no_layer": -0.332}, "r2SCAN": {"vacuum_step_hafnia_less_silica_eV": 1.448, "slab_gap_eV": 2.759, "highest_filled_state_shares": {"O": 0.96, "Si": 0.0, "Hf": 0.04, "Sr": 0.0, "Ti": 0.0}, "lowest_empty_state_shares": {"O": 0.71, "Si": 0.26, "Hf": 0.0, "Sr": 0.04, "Ti": 0.0}, "threshold_shift_V": -2.831, "largest_force_left_eV_per_angstrom": 0.044, "dopants": {"Sr": {"effective_coordination_number": 5.48, "oxygen_bond_angstrom": 2.514, "share_of_its_oxygens_on_Si": 0.45, "share_of_its_oxygens_on_Hf": 0.59}, "Ti": {"effective_coordination_number": 4.63, "oxygen_bond_angstrom": 1.87, "share_of_its_oxygens_on_Si": 0.3, "share_of_its_oxygens_on_Hf": 0.65}}, "Si_O_Si_bridges": 44, "oxygens_on_one_Si": 9, "O_O_bonds": 0}, "structure_from_the_learned_potentials": {"cell_angstrom": [10.5, 10.5, 29.0], "elements": "O O O O O O O O Si O Si O O O Si O Si O O Si O Si O O Si Si Si O O O Si O O O Si O Si O O O Si O O O O O O O O Si Si Si Si O Si O O O O Si O O Si O Si O Si O O O Si Si Hf O O Hf Hf O O O O Hf O O O O O Hf O Hf O O O O Hf O O Hf O Hf O Hf O O O O O O Hf O O O O Hf Hf Hf O Hf O O Hf O O O Hf O Hf O O O Hf Hf O O Hf O Hf O O O Hf O Hf O O O Sr Ti O O Ti O O Sr Sr O Ti O Ti Sr O O O O", "tags": "00101010110110110010100000011110010101010110100010100010111100111010101121212222121221211112112121121212221122221211212211212212212211211112121111111111111111111111", "positions_angstrom": [[5.346, 7.885, 5.588], [6.791, 5.822, 5.989], [6.775, 8.55, 9.418], [0.037, 2.566, 6.804], [0.196, 4.005, 16.238], [3.437, 4.273, 8.223], [0.129, 3.689, 12.049], [1.665, 0.792, 5.836], [4.541, 7.813, 11.929], [5.998, 0.419, 10.202], [1.586, 2.216, 6.598], [7.396, 5.067, 10.131], [0.438, 7.566, 11.726], [2.336, 8.826, 7.334], [7.231, 10.139, 9.4], [1.51, 3.13, 9.829], [7.77, 0.373, 6.437], [4.191, 5.452, 5.964], [7.452, 5.324, 12.847], [1.474, 7.513, 7.811], [7.12, 4.193, 15.351], [8.383, 5.905, 6.258], [7.542, 0.557, 8.032], [5.347, 9.317, 7.784], [9.937, 8.491, 6.048], [5.214, 8.133, 8.899], [2.143, 9.734, 5.973], [3.233, 3.397, 12.754], [1.687, 5.167, 14.187], [4.165, 8.309, 10.03], [8.622, 0.09, 11.981], [5.153, 6.782, 7.984], [8.458, 3.424, 8.123], [5.507, 4.094, 11.57], [2.932, 2.97, 9.038], [4.715, 9.503, 12.067], [5.375, 6.476, 6.387], [9.182, 5.875, 14.836], [8.534, 5.994, 7.883], [2.961, 7.402, 11.865], [9.028, 3.075, 6.625], [0.516, 1.917, 14.063], [9.96, 4.814, 9.739], [8.937, 9.77, 6.138], [7.105, 0.089, 12.597], [9.098, 7.178, 5.511], [3.725, 9.862, 5.532], [1.899, 6.135, 7.031], [8.518, 10.212, 10.391], [8.52, 4.809, 8.994], [2.886, 4.116, 14.258], [2.922, 4.879, 6.792], [5.168, 9.394, 6.156], [10.449, 7.977, 7.502], [10.002, 2.582, 13.043], [0.84, 8.941, 5.269], [4.789, 7.526, 13.536], [4.916, 1.544, 12.332], [9.232, 1.575, 12.034], [4.407, 2.97, 11.723], [6.382, 10.398, 5.723], [2.355, 1.893, 7.984], [1.702, 6.957, 10.972], [3.936, 2.46, 10.188], [8.155, 4.78, 14.247], [8.192, 1.866, 5.929], [5.726, 0.225, 11.803], [2.261, 3.598, 6.0], [1.703, 7.511, 9.404], [8.988, 4.465, 5.774], [0.652, 4.228, 10.648], [6.544, 5.357, 11.504], [3.847, 2.389, 23.306], [3.944, 0.404, 19.453], [2.558, 4.142, 23.676], [5.3, 7.491, 18.432], [1.182, 4.141, 22.206], [0.06, 9.391, 21.909], [7.84, 5.884, 21.715], [7.834, 9.386, 21.715], [6.686, 0.706, 20.069], [3.844, 9.389, 23.307], [9.289, 7.145, 19.405], [5.313, 5.89, 21.908], [4.998, 7.639, 23.727], [9.541, 1.591, 16.666], [2.586, 9.389, 21.723], [4.925, 0.383, 17.436], [3.925, 7.638, 19.982], [7.812, 2.31, 16.049], [9.253, 9.312, 18.116], [7.804, 7.638, 23.668], [1.175, 6.112, 17.943], [7.252, 2.854, 17.794], [1.181, 7.642, 22.208], [6.688, 7.731, 20.065], [2.553, 0.639, 23.678], [2.81, 9.294, 19.641], [4.163, 2.266, 17.916], [3.85, 5.889, 23.304], [1.331, 2.187, 17.954], [6.433, 4.141, 22.201], [1.678, 9.161, 14.218], [10.244, 7.642, 23.731], [5.0, 4.14, 23.728], [2.556, 7.642, 23.679], [2.539, 7.17, 15.756], [4.074, 5.813, 18.281], [9.092, 9.389, 23.299], [2.59, 5.893, 21.722], [0.062, 2.392, 21.91], [5.308, 9.391, 21.911], [6.569, 4.136, 20.124], [9.094, 2.39, 23.299], [2.275, 9.218, 16.232], [0.087, 0.454, 18.179], [4.996, 0.64, 23.73], [2.744, 2.175, 19.392], [7.803, 0.642, 23.664], [10.243, 0.64, 23.728], [0.659, 5.898, 15.822], [1.343, 9.235, 18.139], [7.806, 4.143, 23.677], [6.92, 6.197, 17.973], [6.426, 0.641, 22.198], [7.836, 2.398, 21.716], [7.758, 9.592, 19.541], [0.065, 5.892, 21.915], [10.247, 4.139, 23.73], [3.82, 8.943, 17.774], [1.179, 0.641, 22.206], [9.094, 5.888, 23.302], [1.396, 0.582, 19.984], [9.132, 4.131, 19.531], [6.428, 7.641, 22.198], [1.128, 0.365, 16.234], [2.56, 5.965, 19.518], [9.452, 9.608, 12.927], [1.336, 7.631, 20.053], [2.588, 2.387, 21.724], [7.917, 5.692, 19.627], [5.31, 2.391, 21.91], [7.942, 2.558, 19.64], [2.113, 4.069, 19.958], [6.387, 1.0, 16.094], [9.137, 0.905, 19.494], [5.36, 4.253, 17.129], [4.196, 6.755, 15.047], [4.226, 4.884, 14.804], [8.825, 3.275, 13.948], [0.124, 7.674, 18.384], [6.402, 9.351, 18.009], [5.676, 6.726, 11.327], [2.8, 0.856, 13.801], [2.782, 10.221, 9.796], [1.758, 5.368, 10.876], [0.716, 9.122, 12.721], [5.403, 7.223, 16.221], [0.879, 2.361, 16.08], [7.918, 7.88, 16.248], [10.342, 7.634, 16.48], [3.793, 10.462, 15.82], [2.599, 2.883, 15.279], [1.564, 10.325, 11.728]]}, "structure_after_r2SCAN": {"cell_angstrom": [10.5, 10.5, 29.0], "elements": "O O O O O O O O Si O Si O O O Si O Si O O Si O Si O O Si Si Si O O O Si O O O Si O Si O O O Si O O O O O O O O Si Si Si Si O Si O O O O Si O O Si O Si O Si O O O Si Si Hf O O Hf Hf O O O O Hf O O O O O Hf O Hf O O O O Hf O O Hf O Hf O Hf O O O O O O Hf O O O O Hf Hf Hf O Hf O O Hf O O O Hf O Hf O O O Hf Hf O O Hf O Hf O O O Hf O Hf O O O Sr Ti O O Ti O O Sr Sr O Ti O Ti Sr O O O O", "tags": "00101010110110110010100000011110010101010110100010100010111100111010101121212222121221211112112121121212221122221211212211212212212211211112121111111111111111111111", "positions_angstrom": [[5.346, 7.885, 5.588], [6.791, 5.822, 5.989], [6.777, 8.538, 9.393], [0.037, 2.566, 6.804], [0.075, 3.965, 16.076], [3.437, 4.273, 8.223], [0.078, 3.722, 11.992], [1.665, 0.792, 5.836], [4.516, 7.817, 11.851], [5.998, 0.413, 10.172], [1.586, 2.216, 6.598], [7.359, 5.034, 10.078], [0.369, 7.516, 11.652], [2.336, 8.826, 7.334], [7.226, 10.126, 9.39], [1.502, 3.132, 9.803], [7.77, 0.373, 6.437], [4.191, 5.452, 5.964], [7.369, 5.329, 12.758], [1.474, 7.513, 7.811], [6.997, 4.121, 15.203], [8.383, 5.905, 6.258], [7.542, 0.557, 8.032], [5.347, 9.317, 7.784], [9.937, 8.491, 6.048], [5.214, 8.133, 8.899], [2.143, 9.734, 5.973], [3.15, 3.35, 12.664], [1.601, 5.135, 14.05], [4.142, 8.346, 9.996], [8.624, 0.097, 11.921], [5.153, 6.782, 7.984], [8.458, 3.424, 8.123], [5.426, 4.107, 11.487], [2.932, 2.97, 9.038], [4.71, 9.506, 12.025], [5.375, 6.476, 6.387], [9.072, 5.831, 14.727], [8.534, 5.994, 7.883], [2.916, 7.453, 11.818], [9.028, 3.075, 6.625], [0.448, 1.875, 13.93], [9.974, 4.841, 9.695], [8.937, 9.77, 6.138], [7.11, 0.109, 12.538], [9.098, 7.178, 5.511], [3.725, 9.862, 5.532], [1.899, 6.135, 7.031], [8.534, 10.17, 10.341], [8.52, 4.809, 8.994], [2.791, 4.082, 14.17], [2.922, 4.879, 6.792], [5.168, 9.394, 6.156], [10.449, 7.977, 7.502], [9.945, 2.58, 12.942], [0.84, 8.941, 5.269], [4.813, 7.462, 13.414], [4.924, 1.554, 12.312], [9.217, 1.585, 11.885], [4.37, 2.955, 11.693], [6.382, 10.398, 5.723], [2.355, 1.893, 7.984], [1.672, 6.948, 10.95], [3.923, 2.412, 10.161], [8.054, 4.734, 14.146], [8.192, 1.866, 5.929], [5.715, 0.23, 11.778], [2.261, 3.598, 6.0], [1.699, 7.514, 9.387], [8.988, 4.465, 5.774], [0.653, 4.242, 10.618], [6.473, 5.356, 11.424], [3.68, 2.311, 23.138], [3.808, 0.325, 19.319], [2.391, 4.064, 23.508], [5.165, 7.414, 18.297], [1.014, 4.063, 22.039], [-0.108, 9.314, 21.742], [7.672, 5.806, 21.548], [7.666, 9.308, 21.547], [6.529, 0.626, 19.875], [3.677, 9.311, 23.139], [9.15, 7.019, 19.193], [5.145, 5.812, 21.741], [4.831, 7.561, 23.56], [9.437, 1.513, 16.484], [2.418, 9.312, 21.556], [4.831, 0.307, 17.328], [3.784, 7.558, 19.834], [7.691, 2.231, 15.893], [9.159, 9.218, 17.997], [7.636, 7.56, 23.5], [1.057, 6.053, 17.764], [7.139, 2.77, 17.623], [1.014, 7.564, 22.04], [6.549, 7.658, 19.894], [2.386, 0.562, 23.51], [2.676, 9.222, 19.503], [4.058, 2.182, 17.787], [3.682, 5.811, 23.136], [1.201, 2.131, 17.807], [6.266, 4.063, 22.034], [1.659, 9.112, 14.085], [10.077, 7.564, 23.564], [4.833, 4.062, 23.561], [2.388, 7.564, 23.512], [2.464, 7.125, 15.609], [3.929, 5.754, 18.099], [8.925, 9.311, 23.131], [2.422, 5.815, 21.555], [-0.105, 2.314, 21.742], [5.141, 9.314, 21.744], [6.408, 4.051, 19.94], [8.927, 2.313, 23.132], [2.195, 9.164, 16.125], [-0.032, 0.382, 18.033], [4.828, 0.563, 23.563], [2.614, 2.102, 19.249], [7.635, 0.564, 23.496], [10.075, 0.562, 23.56], [0.561, 5.864, 15.7], [1.232, 9.175, 17.98], [7.638, 4.065, 23.509], [6.769, 6.103, 17.815], [6.258, 0.563, 22.031], [7.669, 2.32, 21.548], [7.623, 9.529, 19.391], [-0.102, 5.814, 21.747], [10.08, 4.061, 23.562], [3.715, 8.882, 17.64], [1.012, 0.563, 22.038], [8.927, 5.81, 23.134], [1.25, 0.511, 19.813], [8.984, 4.046, 19.374], [6.261, 7.563, 22.03], [1.064, 0.314, 16.075], [2.425, 5.891, 19.352], [9.428, 9.622, 12.887], [1.179, 7.562, 19.878], [2.42, 2.309, 21.556], [7.765, 5.595, 19.474], [5.142, 2.314, 21.743], [7.794, 2.48, 19.487], [2.012, 3.996, 19.77], [6.281, 0.922, 15.94], [8.988, 0.83, 19.305], [5.231, 4.165, 17.011], [4.116, 6.709, 14.918], [4.147, 4.839, 14.676], [8.736, 3.249, 13.804], [-0.007, 7.617, 18.237], [6.302, 9.267, 17.842], [5.622, 6.724, 11.17], [2.727, 0.842, 13.751], [2.748, 10.245, 9.776], [1.783, 5.363, 10.822], [0.673, 9.091, 12.634], [5.298, 7.198, 16.084], [0.748, 2.314, 15.97], [7.807, 7.806, 16.152], [10.256, 7.606, 16.3], [3.723, 10.386, 15.692], [2.504, 2.854, 15.18], [1.501, 10.311, 11.641]]}, "run_times": ["melt and quench of 2 cells with the learned potential PET-MAD, 64 runs (164 atoms): 2,207 to 5,026 s each on 4 vCPUs (AMD EPYC, Intel Xeon).", "r²SCAN relaxation, 128 runs (164 atoms): 118 to 1,129 s each on 16 vCPUs (AMD EPYC, Intel Xeon).", "HSE06 single point, 4 runs (164 atoms): 443 to 894 s each on 16 vCPUs (AMD EPYC, Intel Xeon)."]}